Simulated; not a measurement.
{"formula": "Sc3Ni8Ag", "space_group": "R3m", "property": "electric field gradients and quadrupole couplings", "method": {"name": "r²SCAN", "program": "our DFT code", "known_error": "In our tests on 74 crystals, none a known magnet or with a U, 83 quadrupole couplings lay typically 10% from the measured ones, but small ones can be far off, and in four salts with nearly degenerate d orbitals Fe's Mössbauer splittings were mostly 1.6 to 3 times too large."}, "notes": ["The gradients are for atoms at rest. Vzz is the tensor's principal value of largest size. A coupling is the size of eQVzz/h, for the isotope's tabulated quadrupole moment Q (Stone, IAEA, INDC(NDS)-0833, 2021). A site's number counts its element's sites in the structure's order.", "The gradient at Ni1, Ni2, Ni3 and Ni4 is less sure than the known error says. In our repeats of gradients over 0.3 × 10²¹ V/m² that passed our other checks, our DFT code's and VASP's sizes differed by over a quarter at 17 of 48 sites of Ni and 12 of 44 of Ir, against 4% of all others.", "The gradients are those of the magnetic state, whose order, uneven filling of the orbitals or slight distortion can give a site a gradient or an asymmetry that the structure's symmetry forbids. Where it makes a site's atoms differ, the largest is given. An NQR line leaves out the hyperfine field of that order, which would split it."], "caution": "Some of these results are doubtful; see the notes after them.", "values": {"sites": {"Sc1": {"Vzz_1e21_V_per_m2": 0.6, "asymmetry": 0.0, "Vzz_axis": "along c (towards a neighbouring Sc)", "isotope": "45Sc", "quadrupole_coupling_size_MHz": 3.18, "highest_NQR_line_MHz": 0.681}, "Sc2": {"Vzz_1e21_V_per_m2": -0.19, "asymmetry": 0.0, "Vzz_axis": "along c (towards a neighbouring Sc)", "isotope": "45Sc", "quadrupole_coupling_size_MHz": 1.03, "highest_NQR_line_MHz": 0.22}, "Sc3": {"Vzz_1e21_V_per_m2": 0.24, "asymmetry": 0.0, "Vzz_axis": "along c (towards a neighbouring Ag)", "isotope": "45Sc", "quadrupole_coupling_size_MHz": 1.27, "highest_NQR_line_MHz": 0.271}, "Ni1": {"Vzz_1e21_V_per_m2": -1.01, "asymmetry": 0.0, "isotope": "61Ni", "quadrupole_coupling_size_MHz": 3.96, "highest_NQR_line_MHz": 1.98}, "Ni2": {"Vzz_1e21_V_per_m2": -3.29, "asymmetry": 0.0, "isotope": "61Ni", "quadrupole_coupling_size_MHz": 12.9, "highest_NQR_line_MHz": 6.44}, "Ni3": {"Vzz_1e21_V_per_m2": -3.3, "asymmetry": 0.55, "isotope": "61Ni", "quadrupole_coupling_size_MHz": 12.9, "highest_NQR_line_MHz": 6.78}, "Ni4": {"Vzz_1e21_V_per_m2": -2.65, "asymmetry": 0.67, "isotope": "61Ni", "quadrupole_coupling_size_MHz": 10.4, "highest_NQR_line_MHz": 5.56}, "Ag": {"Vzz_1e21_V_per_m2": 0.45, "asymmetry": 0.0}}}, "structure": {"cell": {"a": 4.811, "c": 23.639}, "sites": [["Sc", "3a", 0, 0, 0], ["Sc", "3a", 0, 0, 0.1294], ["Sc", "3a", 0, 0, 0.5126], ["Ni", "3a", 0, 0, 0.3183], ["Ni", "3a", 0, 0, 0.818], ["Ni", "9b", 0.1665, 0.8335, 0.4024], ["Ni", "9b", 0.1683, 0.8317, 0.9006], ["Ag", "3a", 0, 0, 0.6329]], "relaxed_in": "r²SCAN", "starting_structure": "a calculated one from the Open Quantum Materials Database"}, "ground_state": {"method": "r²SCAN", "program": "our DFT code", "energy_above_hull_meV_per_atom": 0, "magnetic_order": "ferromagnetic", "kind_of_order_is_decided_in_this_method": false}, "notes_on_the_results": {"notes": ["At Ni1, Ni2, Ni3, Ni4 and Ag, a coarser mesh of k-points may change the gradient by up to a quarter, or by 0.04 × 10²¹ V/m² where it is small.", "The remaining notes are on the crystal's structure and ground state.", "DFT often gives a metal weak moments that the real one lacks, so this one's may not be real."]}, "run_times": {"this_property": ["Our DFT code, r²SCAN single point with electric field gradients, 2 runs (12 atoms, spin-polarised): 2.2 min (500 k-points) and 2.8 min (1,323 k-points) on 16 vCPUs (AMD EPYC)."]}}